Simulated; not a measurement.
{"material": "HfO2 with Gd on 12.5% of the cation sites and compensating vacancies on 3.12% of the O sites, as a (001) film at 0% biaxial strain", "series": ["HfO2 with 2n Gd on cation sites and n anion vacancies, in a cell of 32 formula units, as a (001) film at 0% strain: the number n changes", "Fluorite oxides with 4 Gd on cation sites and 2 anion vacancies, in a cell of 32 formula units, as a (001) film at 0% strain: the host changes", "HfO2 with 4 X on cation sites and 2 anion vacancies, in a cell of 32 formula units, as a (001) film at 0% strain: the element X changes", "HfO2 with 4 Gd on cation sites and 2 anion vacancies, in a cell of 32 formula units, as a (001) film: the strain changes"], "method": "Plane-wave PAW DFT in our DFT code, with static nuclei, in a neutral periodic cell of 32 formula units, Hf28Gd4O62. Structures were searched with the learned potential PET-MAD, which also proposed the steps, and relaxed on r²SCAN+rVV10's forces at the k-point (¼, ¼, ¼). Values in r²SCAN, PBEsol and LDA are each relaxed again in that functional, on its own lattice, and HSE06's are single points on the r²SCAN+rVV10 structures. Energies, gaps and charges are taken on four k-points that include Γ, after a search for lower electronic states, which also tries spin in the main method, and in the others if the gap is narrow. A gap is between the last filled and the first empty level there, a defect's included. The smooth cutoff is centred at 570 eV, or 510 eV in HSE06. The film is a bulk cell with no surfaces, whose plane is held at this strain from the same composition's stress-free polar phase (positive is tensile). It can stretch and shear out of that plane. The polar phase's long axis is a, its polar and spacer layers alternate along b, and its polar axis is c. Space groups are those of the pure oxides. The starting state was tested for a plateau by relaxing its atoms further, towards 0.001 eV/Å, and then its cell if they moved, and any fall of over 0.5 meV per formula unit was kept. The reversed states and any minimum on a route weren't tested so. The cations are in one fixed quasi-random arrangement. The 4f shell of Gd is held in the core. Coordinations are Hoppe's effective ones, with their weighted bond lengths. The dopants' and vacancies' sites aren't searched again in the reversed state, so it can differ in energy. Uniform reversal is a climbing elastic band on which the rows of anions along c are held in step, as is the ions' net shift along a and b. The atoms are otherwise free. A barrier is its top over the starting state. That top wasn't tested for a second unstable direction, so a lower way may lie beside it. The polarisation is half the charge that a reversal moves along c, by Berry phases. Those phases, and the images' and the reversed state's energies, are at (¼, ¼, ¼). The steepest slope is the field along c at which the band's own path would run downhill throughout. Nothing is relaxed in a field, so it only estimates the intrinsic coercive field. Real films switch by nuclei and moving walls, at lower fields. The free path holds no atoms, and its barrier depends on the cell's size. It was searched with PET-MAD, on which its way between the saddles rests. The other methods have only the saddle that is highest in the main one.", "known_errors": ["The checks against measurements give mean differences, for r²SCAN+rVV10 unless another method is named. Our marks were set beforehand. A value's is in brackets, and changes between compositions or stresses have to be within 50% of their size, with 80% going the right way.", "The polarisation by the tetragonal route, against spontaneous ones inferred from Y-doped HfO2 films: 12% off on 3 values (mark 20%). This met our marks.", "That polarisation, against √3 times the remanent one of (111) HfO2 films with Ce, Y or Zr: 2.1 times as large on 5 values (mark 20%); the changes are 46% off; 2 of 2 go the right way. This missed our marks. A remanent value counts only the part of a film that is polar and switches.", "The steepest slope of a uniform reversal's energy against its polarisation, on the route where it's least, against the coercive fields along c of (111) HfO2 films with Ce, Y or Zr: 7.7 times as large on 5 values (mark 50%). This missed our marks. Films switch by nuclei and moving walls.", "Barriers have no measured values. Other dopants weren't checked, nor the effects of vacancies or strain.", "VASP's r²SCAN+rVV10 differs by 4% on 22 barriers (of 74 meV per formula unit on average).", "In undoped crystals, on 24 barriers (of 106 meV per formula unit on average), the differences from the RPA are 5% for r²SCAN+rVV10, 7% for r²SCAN, 5% for PBEsol, 9% for LDA and 12% for HSE06.", "The free path is searched twice, the second time harder, and the lower sound one is kept. ", "Our DFT code warns that the Berry phases' mesh is coarse, but 2×2×4 k-points changed 15 polarisations by 0.3% at most.", "Another quasi-random arrangement of the dopants changed 48 uniform barriers by 11% on average, and 37 meV per formula unit at most."], "doubts": ["Some of these results are doubtful; see the notes after them."], "starting_state": {"r²SCAN+rVV10": {"a_b_c_A": [5.256, 5.065, 5.12], "angles_deg": [89.4, 90.1, 90.0], "volume_per_cation_site_A3": 34.07, "by_element": {"Gd": {"coordination": 6.8, "bond_A": 2.317, "bader_charge_e": 2.21}, "Hf": {"coordination": 6.5, "bond_A": 2.125, "bader_charge_e": 2.72}, "O": {"coordination": 3.3, "bond_A": 2.138, "bader_charge_e": -1.37}}, "mean_anion_shifts_from_fluorite_A": {"tetragonal_along_a": 0.311, "polar_along_c": 0.245, "antipolar_along_c": 0.244}, "mean_stress_in_the_plane_GPa": 0.0}, "gap_eV": {"r²SCAN+rVV10": 4.25, "HSE06": 5.39}}, "uniform_reversal": {"by the tetragonal structure": {"motion": "The threefold oxygens go back through their fluorite sites, and the same layers end polar.", "barrier_meV_per_formula_unit": {"r²SCAN+rVV10": 45.5, "r²SCAN": 46.5, "PBEsol": 41.7, "HSE06": 43.1}, "polarisation_uC_per_cm2": {"r²SCAN+rVV10": 37.0, "r²SCAN": 35.7, "PBEsol": 37.4}, "steepest_slope_as_a_field_there_and_back_MV_per_cm": {"r²SCAN+rVV10": [10.2, 2.2], "r²SCAN": [10.8, 2.5], "PBEsol": [9.4, 2.2]}, "reversed_state's_energy_meV_per_formula_unit": {"r²SCAN+rVV10": 41.7, "r²SCAN": 41.7, "PBEsol": 37.9}, "r²SCAN+rVV10": {"band": "It began as a straight one by the undistorted tetragonal structure, since a band by way of the relaxed tetragonal minimum was higher.", "anions'_mean_travel_against_the_cations_A": 0.409, "effective_charge_of_an_anion_over_that_travel_e": -1.98, "images": {"charge_switched_uC_per_cm2": [0.0, 4.5, 9.8, 15.8, 22.1, 28.2, 34.4, 39.7, 46.4, 54.4, 61.7, 68.7, 74.0], "energy_meV_per_formula_unit": [0.0, 4.3, 14.9, 27.2, 36.2, 40.1, 40.4, 40.8, 41.7, 44.1, 45.3, 43.7, 41.7], "largest_force_left_eV_per_A": 0.08}}, "top": {"r²SCAN+rVV10": {"a_b_c_A": [5.256, 5.065, 5.105], "angles_deg": [91.0, 89.5, 90.0], "volume_per_cation_site_A3": 33.97, "by_element": {"Gd": {"coordination": 7.1, "bond_A": 2.318, "bader_charge_e": 2.21}, "Hf": {"coordination": 6.4, "bond_A": 2.126, "bader_charge_e": 2.73}, "O": {"coordination": 3.3, "bond_A": 2.141, "bader_charge_e": -1.37}}, "mean_anion_shifts_from_fluorite_A": {"tetragonal_along_a": 0.258, "polar_along_c": -0.092, "antipolar_along_c": -0.097}, "mean_stress_in_the_plane_GPa": -0.2}, "gap_eV": {"r²SCAN+rVV10": 4.44, "HSE06": 5.58}}}, "with the layers changing roles": {"motion": "The spacer layers turn polar as the polar ones turn into spacers. Halfway is the Pbcn structure, or the tetragonal one where the antipolar shift vanishes.", "barrier_meV_per_formula_unit": {"r²SCAN+rVV10": 51.7, "r²SCAN": 50.4, "PBEsol": 48.2, "HSE06": 49.0}, "polarisation_uC_per_cm2": {"r²SCAN+rVV10": 42.9, "r²SCAN": 41.2, "PBEsol": 42.4}, "steepest_slope_as_a_field_there_and_back_MV_per_cm": {"r²SCAN+rVV10": [9.9, 2.2], "r²SCAN": [9.7, 2.3], "PBEsol": [9.1, 1.7]}, "reversed_state's_energy_meV_per_formula_unit": {"r²SCAN+rVV10": 46.2, "r²SCAN": 45.0, "PBEsol": 44.8}, "antipolar_shift_near_halfway_A": {"r²SCAN+rVV10": 0.07, "r²SCAN": 0.1, "PBEsol": 0.07}, "r²SCAN+rVV10": {"anions'_mean_travel_against_the_cations_A": 0.478, "effective_charge_of_an_anion_over_that_travel_e": -1.97, "images": {"charge_switched_uC_per_cm2": [0.0, 2.8, 6.1, 10.4, 16.5, 24.2, 32.0, 40.9, 50.4, 59.2, 66.7, 77.2, 85.8], "energy_meV_per_formula_unit": [0.0, 1.6, 6.3, 15.1, 27.4, 37.8, 42.6, 44.7, 46.6, 50.2, 51.4, 49.3, 46.2], "largest_force_left_eV_per_A": 0.08}}, "top": {"r²SCAN+rVV10": {"a_b_c_A": [5.256, 5.065, 5.112], "angles_deg": [90.8, 90.7, 90.0], "volume_per_cation_site_A3": 34.01, "by_element": {"Gd": {"coordination": 6.9, "bond_A": 2.318, "bader_charge_e": 2.2}, "Hf": {"coordination": 6.3, "bond_A": 2.121, "bader_charge_e": 2.73}, "O": {"coordination": 3.3, "bond_A": 2.137, "bader_charge_e": -1.37}}, "mean_anion_shifts_from_fluorite_A": {"tetragonal_along_a": 0.275, "polar_along_c": -0.121, "antipolar_along_c": 0.136}, "mean_stress_in_the_plane_GPa": -1.0}, "gap_eV": {"r²SCAN+rVV10": 4.39, "HSE06": 5.52}}}, "across the cation planes": {"motion": "The threefold oxygens go on through a plane of cations, by the Pbcm structure. That moves charge the opposite way to the other two routes.", "barrier_meV_per_formula_unit": {"r²SCAN+rVV10": 179.6, "r²SCAN": 188.3, "PBEsol": 176.0, "LDA": 176.8, "HSE06": 201.9}, "polarisation_uC_per_cm2": {"r²SCAN+rVV10": 69.3, "r²SCAN": 69.9, "PBEsol": 69.3, "LDA": 70.2}, "steepest_slope_as_a_field_there_and_back_MV_per_cm": {"r²SCAN+rVV10": [20.5, 31.3], "r²SCAN": [21.3, 31.8], "PBEsol": [21.2, 30.5], "LDA": [21.8, 31.0]}, "reversed_state's_energy_meV_per_formula_unit": {"r²SCAN+rVV10": 26.7, "r²SCAN": 27.6, "PBEsol": 24.6, "LDA": 24.5}, "r²SCAN+rVV10": {"anions'_mean_travel_against_the_cations_A": 0.753, "effective_charge_of_an_anion_over_that_travel_e": -2.02, "images": {"charge_switched_uC_per_cm2": [0.0, 6.5, 14.3, 24.4, 37.4, 51.9, 67.6, 84.1, 99.2, 112.0, 119.7, 126.4, 132.9, 138.5], "energy_meV_per_formula_unit": [0.0, 9.0, 40.2, 83.3, 132.5, 167.1, 179.4, 167.7, 141.1, 120.2, 108.8, 81.8, 38.6, 26.7], "largest_force_left_eV_per_A": 0.07}}, "top": {"r²SCAN+rVV10": {"a_b_c_A": [5.256, 5.065, 5.049], "angles_deg": [89.5, 90.7, 90.0], "volume_per_cation_site_A3": 33.6, "by_element": {"Gd": {"coordination": 6.6, "bond_A": 2.318, "bader_charge_e": 2.2}, "Hf": {"coordination": 6.2, "bond_A": 2.117, "bader_charge_e": 2.71}, "O": {"coordination": 3.1, "bond_A": 2.123, "bader_charge_e": -1.36}}, "mean_anion_shifts_from_fluorite_A": {"tetragonal_along_a": 0.343, "polar_along_c": 0.607, "antipolar_along_c": 0.606}, "mean_stress_in_the_plane_GPa": 0.9}, "gap_eV": {"r²SCAN+rVV10": 3.76, "HSE06": 4.84}}}}, "easiest_uniform_route": {"r²SCAN+rVV10": "by the tetragonal structure", "r²SCAN": "by the tetragonal structure", "PBEsol": "by the tetragonal structure", "HSE06": "by the tetragonal structure"}, "lowest_free_path_found": {"search": "PET-MAD relaxed 14 paths, towards 3 reversed states. The one that was kept, by its r²SCAN+rVV10 top, began as the route by the tetragonal structure, taken as a moving front. It has 3 high summits in PET-MAD, of which r²SCAN+rVV10 refined 1.", "barrier_meV_per_formula_unit": {"r²SCAN+rVV10": 41.8, "HSE06": 39.3}, "r²SCAN+rVV10": {"barrier_eV_per_cell": 1.34, "barrier_over_the_lowest_uniform_one": 0.92, "rows_of_oxygen_at_the_top": {"under a fifth of the way": 0, "on their way": 1, "over four fifths of the way": 7}}, "top": {"r²SCAN+rVV10": {"a_b_c_A": [5.256, 5.065, 5.111], "angles_deg": [90.6, 89.6, 90.0], "volume_per_cation_site_A3": 34.01, "by_element": {"Gd": {"coordination": 6.9, "bond_A": 2.313, "bader_charge_e": 2.21}, "Hf": {"coordination": 6.4, "bond_A": 2.126, "bader_charge_e": 2.73}, "O": {"coordination": 3.3, "bond_A": 2.141, "bader_charge_e": -1.37}}, "mean_anion_shifts_from_fluorite_A": {"tetragonal_along_a": 0.272, "polar_along_c": -0.132, "antipolar_along_c": -0.131}, "mean_stress_in_the_plane_GPa": -0.3}, "gap_eV": {"r²SCAN+rVV10": 4.44, "HSE06": 5.57}}}, "changes": {"from": "HfO2 with Gd on 12.5% of the cation sites and compensating vacancies on 3.12% of the O sites, stress-free", "the barrier to uniform reversal by the tetragonal structure, in meV per formula unit": {"r²SCAN+rVV10": 2.1, "r²SCAN": 1.2, "PBEsol": 2.2, "HSE06": 2.4, "methods_agree_on_the_sign": "too close to tell among these, but there is no value in LDA", "note": "The other case's record lists a doubt on this."}, "the barrier to uniform reversal with the layers changing roles, in meV per formula unit": {"r²SCAN+rVV10": 0.9, "r²SCAN": 0.4, "PBEsol": 0.7, "HSE06": 2.1, "methods_agree_on_the_sign": "too close to tell among these, but there is no value in LDA"}, "the barrier to uniform reversal across the cation planes, in meV per formula unit": {"r²SCAN+rVV10": 1.2, "r²SCAN": 1.1, "PBEsol": 1.6, "LDA": 2.0, "HSE06": -0.1, "methods_agree_on_the_sign": "too close to tell"}, "the barrier on the lowest free path found, in meV per formula unit": {"r²SCAN+rVV10": 1.8, "HSE06": 2.1, "methods_agree_on_the_sign": "too close to tell among these, but there is no value in r²SCAN, PBEsol and LDA", "note": "In the other case the free path's top may not be its true saddle."}, "the polarisation that reverses by the tetragonal structure, in μC/cm²": {"r²SCAN+rVV10": 0.1, "r²SCAN": -0.3, "PBEsol": 0.1, "methods_agree_on_the_sign": "too close to tell among these, but there is no value in LDA", "note": "The other case's record lists a doubt on this."}, "the polarisation that reverses across the cation planes, in μC/cm²": {"r²SCAN+rVV10": 0.0, "r²SCAN": 0.0, "PBEsol": -0.1, "LDA": 0.0, "methods_agree_on_the_sign": "too close to tell"}}, "r²SCAN+rVV10_structure_at_the_top_by_the_tetragonal_structure": {"cell_A": [[10.512, 0.0, 0.0], [0.0, 10.13, 0.0], [0.086, -0.17, 10.208]], "fractional_positions": {"Gd": "0.9873 0.0058 0.0213; 0.2533 0.5104 0.2758; 0.4983 0.4987 0.5156; 0.4949 0.7551 0.7673", "Hf": "0.9958 0.0029 0.5238; 0.0118 0.2514 0.2773; 0.0044 0.2569 0.7698; 0.9939 0.5101 0.0252; 0.9903 0.5058 0.5261; 0.0192 0.7488 0.2758; 0.0058 0.7400 0.7775; 0.2380 0.0045 0.2638; 0.2494 0.0022 0.7728; 0.2325 0.2433 0.0033; 0.2421 0.2438 0.5207; 0.2554 0.5090 0.7725; 0.2472 0.7590 0.0194; 0.2379 0.7421 0.5320; 0.4917 0.0095 0.0235; 0.4984 0.0162 0.5365; 0.5161 0.2360 0.2766; 0.5005 0.2534 0.7810; 0.5202 0.5045 0.0074; 0.5166 0.7340 0.2511; 0.7663 0.0105 0.2807; 0.7645 0.0082 0.7672; 0.7361 0.2466 0.0321; 0.7396 0.2490 0.5298; 0.7682 0.5154 0.2744; 0.7587 0.5107 0.7734; 0.7391 0.7654 0.0062; 0.7334 0.7481 0.5167", "O": "0.1414 0.1335 0.1460; 0.1049 0.1161 0.3928; 0.1477 0.1113 0.6403; 0.1102 0.1309 0.8882; 0.1088 0.3766 0.1268; 0.1553 0.3534 0.3857; 0.0861 0.3560 0.6197; 0.1571 0.3670 0.8711; 0.1471 0.6368 0.1418; 0.1100 0.6239 0.4055; 0.1326 0.6102 0.6516; 0.1103 0.6221 0.8989; 0.1103 0.8781 0.1443; 0.1711 0.8688 0.3908; 0.0843 0.8589 0.6320; 0.1473 0.8665 0.8815; 0.3867 0.1451 0.1457; 0.3610 0.0907 0.4040; 0.3969 0.1314 0.6582; 0.3514 0.1245 0.8962; 0.3995 0.3616 0.3657; 0.3379 0.3726 0.6418; 0.3989 0.3736 0.9107; 0.4112 0.5949 0.1445; 0.3707 0.6790 0.3899; 0.3690 0.6262 0.6420; 0.3566 0.6236 0.9022; 0.3561 0.8687 0.1747; 0.3409 0.8894 0.6298; 0.3819 0.8852 0.9113; 0.6401 0.1067 0.1529; 0.6130 0.1199 0.4078; 0.6407 0.1141 0.6525; 0.5954 0.1370 0.9098; 0.5769 0.3546 0.1293; 0.6684 0.3617 0.3768; 0.5973 0.3556 0.6432; 0.6585 0.3783 0.8895; 0.6578 0.6204 0.1371; 0.6221 0.6201 0.3819; 0.6502 0.6186 0.6418; 0.6187 0.6263 0.8915; 0.5783 0.8486 0.0998; 0.6471 0.8670 0.3562; 0.5863 0.8597 0.6010; 0.6489 0.8894 0.8724; 0.8813 0.1526 0.1542; 0.8620 0.1460 0.4022; 0.8971 0.1366 0.6470; 0.8472 0.1462 0.8915; 0.8357 0.4017 0.1149; 0.9187 0.4067 0.3645; 0.8413 0.3941 0.6222; 0.9157 0.4017 0.8683; 0.9062 0.6385 0.1520; 0.8652 0.6481 0.3961; 0.8908 0.6403 0.6455; 0.8611 0.6360 0.8988; 0.8276 0.8932 0.1265; 0.9216 0.9039 0.3618; 0.8312 0.9026 0.6042; 0.8924 0.8816 0.8624"}}, "notes_on_the_results": {"doubts": ["In LDA, the reversed state of the route by the tetragonal structure relaxed to a structure nearer to the tetragonal phase. It ended 0.28 Å rms from the pure tetragonal phase, with 1 atom over 0.7 Å from its sites, and 15% of the way to the antipolar phase.", "In LDA, the reversed state of the route with the layers changing roles relaxed to a structure nearer to the tetragonal phase. It ended 0.27 Å rms from the pure tetragonal phase, with 1 atom over 0.7 Å from its sites, and 23% of the way to the polar phase.", "r²SCAN+rVV10 found no saddle near the free path's top, which was only relaxed across PET-MAD's path, and wasn't relaxed in other functionals."]}, "run_times": ["tighter r²SCAN+rVV10 relaxations of the phases in our DFT code, 6 runs (94 atoms): 71 to 93 s each on 8 vCPUs (AMD EPYC 9755, Intel Xeon).", "one route's r²SCAN+rVV10 relaxations and elastic bands in our DFT code, with starts and steps from PET-MAD, 4 runs (94 atoms): 989 to 2,062 s each on 8 vCPUs (AMD EPYC 9755).", "a search for paths with PET-MAD, and its r²SCAN+rVV10 saddles in our DFT code, 2 runs (94 atoms): 1,383 to 2,511 s each on 16 vCPUs (AMD EPYC 9755).", "r²SCAN+rVV10 single points in our DFT code, with a search for lower electronic states and Bader charges (94 atoms): 2,741 s on 8 vCPUs (AMD EPYC 9755).", "the phases, bands and saddle relaxed again in r²SCAN, in our DFT code, with steps from PET-MAD (94 atoms): 3,594 s on 8 vCPUs (AMD EPYC 9755).", "tighter r²SCAN relaxations of the phases in our DFT code (94 atoms): 330 s on 8 vCPUs (AMD EPYC 9755).", "r²SCAN single points in our DFT code, with a search for lower electronic states (94 atoms): 919 s on 8 vCPUs (AMD EPYC 9755).", "the phases, bands and saddle relaxed again in PBEsol, in our DFT code, with steps from PET-MAD (94 atoms): 1,758 s on 8 vCPUs (AMD EPYC 9755).", "tighter PBEsol relaxations of the phases in our DFT code (94 atoms): 256 s on 8 vCPUs (AMD EPYC 9755).", "PBEsol single points in our DFT code, with a search for lower electronic states (94 atoms): 779 s on 8 vCPUs (AMD EPYC 9755).", "the phases, bands and saddle relaxed again in LDA, in our DFT code, with steps from PET-MAD (94 atoms): 1,429 s on 8 vCPUs (AMD EPYC 9755).", "tighter LDA relaxations of the phases in our DFT code (94 atoms): 257 s on 8 vCPUs (AMD EPYC 9755).", "LDA single points in our DFT code, with a search for lower electronic states (94 atoms): 447 s on 8 vCPUs (AMD EPYC 9755).", "HSE06 single points in our DFT code, with a search for lower electronic states, 3 runs (94 atoms): 14 to 81 s each on one H100.", "r²SCAN+rVV10 single points in our DFT code, with a search for lower electronic states and Berry phases (94 atoms): 3,360 s on 8 vCPUs (AMD EPYC 9755).", "r²SCAN single points in our DFT code, with a search for lower electronic states and Berry phases (94 atoms): 3,405 s on 8 vCPUs (AMD EPYC 9755).", "PBEsol single points in our DFT code, with a search for lower electronic states and Berry phases (94 atoms): 1,979 s on 8 vCPUs (AMD EPYC 9755).", "LDA single points in our DFT code, with a search for lower electronic states and Berry phases (94 atoms): 700 s on 8 vCPUs (AMD EPYC 9755)."]}